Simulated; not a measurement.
{"formula": "Y5Ge3C", "space_group": "P6_3/mcm", "property": "Raman spectrum", "method": {"name": "harmonic modes at Γ, from force constants by perturbation theory in r²SCAN", "program": "The DFT code, with our own scripts for the modes and their symmetries", "known_error": "In our tests on 8 metals, half of 23 measured Raman lines were met within 2.1%, but three were 13 to 15% off."}, "notes": ["The lines' areas aren't calculated.", "A negative frequency is an imaginary one.", "The k-points can move a metal's low modes far: in our tests a denser mesh raised one by half in one metal, and made a large imaginary one real in another."], "caution": "Some of these results are doubtful; see the notes after them.", "structure": {"cell": {"a": 8.479, "c": 6.523}, "sites": [["Y", "4d", "1/3", "2/3", 0], ["Y", "6g", 0.2205, 0, 0.25], ["Ge", "6g", 0.5892, 0, 0.25], ["C", "2b", 0, 0, 0]], "relaxed_in": "r²SCAN", "starting_structure": "a calculated one from the Materials Project"}, "values": {"lines_allowed_by_symmetry": 10, "strongest_line_cm-1": null, "strongest_line_percent_of_area": null, "strongest_line_efficiency_1e-9_per_cm_per_sr": null, "total_efficiency_1e-9_per_cm_per_sr": null, "lines": [{"frequency_cm-1": -18, "symmetry": "E1g", "kinetic_energy_and_motion": "Y 59%, Ge 41%"}, {"frequency_cm-1": 88, "symmetry": "E2g", "kinetic_energy_and_motion": "Y 63%, Ge 37%"}, {"frequency_cm-1": 106, "symmetry": "E1g", "kinetic_energy_and_motion": "Y 99%"}, {"frequency_cm-1": 126, "symmetry": "E2g", "kinetic_energy_and_motion": "Y 78%, Ge 22%"}, {"frequency_cm-1": 142, "symmetry": "E1g", "kinetic_energy_and_motion": "Ge 58%, Y 42%"}, {"frequency_cm-1": 142, "symmetry": "A1g", "kinetic_energy_and_motion": "Ge 97%"}, {"frequency_cm-1": 149, "symmetry": "E2g", "kinetic_energy_and_motion": "Y 92%"}, {"frequency_cm-1": 164, "symmetry": "E2g", "kinetic_energy_and_motion": "Ge 73%, Y 27%"}, {"frequency_cm-1": 173, "symmetry": "E2g", "kinetic_energy_and_motion": "Ge 60%, Y 40%"}, {"frequency_cm-1": 230, "symmetry": "A1g", "kinetic_energy_and_motion": "Y 97%"}], "optical_modes_by_where_symmetry_allows_them": {"Raman": "2A1g + 3E1g + 5E2g", "infrared": "3A2u + 5E1u", "neither Raman nor infrared": "3A2g + B1g + 4B1u + 2B2g + 2B2u + 4E2u"}}, "ground_state": {"method": "r²SCAN", "program": "dft", "energy_above_hull_meV_per_atom": 34, "magnetic_order": "none"}, "notes_on_the_results": {"notes": ["In r²SCAN the crystal has no gap, so any laser would be in resonance.", "The lowest frequency is too near zero to tell whether the crystal would distort, since for such a vibration a real one under 48 cm⁻¹ can't be told from an imaginary one.", "Its harmonic spectrum, by frozen waves, has a mode of 22i cm⁻¹ at M, so the crystal may distort at 0 K, and all of this is for the undistorted structure."]}, "run_times": {"this_property": ["r²SCAN DFPT Γ-point phonons with their ground state (18 atoms, 288 k-points): 57 min on 16 vCPUs (Intel Xeon)."]}}